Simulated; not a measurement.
{"subject": "A step of wet etching: the Ge–Ge bond of Ge(OH)₂–Ge on an edge of a ten-atom cage cut from germanium and capped with H, as on a (100) face, attacked in water by HF₂⁻, with 3 further water molecules", "context": "The cluster is a free molecule that stands for one site of germanium, with no lattice to hold it. The etchant is met in buffered and dilute HF. Clusters and etchants are crossed systematically, so this needn't be a workable etch, and one step's rate isn't a film's etch rate.", "cluster_smiles": "[OH][Ge:1]1([OH])[GeH]2[GeH2][GeH]3[GeH2][GeH]([GeH2]2)[GeH2][GeH:2]1[GeH2]3", "etchant_smiles": "[F-:3].F", "numbered_atoms": "1 is the centre, 2 leaves it, and 3 or an atom like it attacks. Protons on N, O, S and halogens are free to move, so the names are of the starting forms.", "total_charge": -1, "method": {"search": "A learned potential (OrbMol-v2), with a correction for the solvent that we fitted to DFT, searched at random for the complexes, intermediates and saddles, with protons passing directly or by way of the other molecules. It kept only paths on which the named etchant breaks the named bond, though a water may bind the centre too, and which leave the cluster's other bonds whole. So an attack by another of the molecules, on another bond or on a capping group may be faster. Most of that search ran on a quicker network that we taught to copy the potential, which then refined the lowest. All structures are closed shells, so no path by way of radicals, or of the solid's own electrons and holes, was searched.", "structures_and_vibrations": "B3LYP-D4 in PySCF, in a C-PCM continuum of water with SMD's radii (but at least 2 Å for metals), then converged the lowest candidates, followed each saddle downhill to both its ends by relaxations in short steps, and gave the vibrations, by differences of its forces. Its basis is def2-SVP on H to F, and def2-TZVP on heavier atoms without the main groups' f functions, with diffuse functions on N, chalcogens and halogens. Every structure, vibration and energy here is from DFT or beyond. ", "energies": "Final energies are single points by PySCF, in the def2-TZVPD basis with density fitting, in SMD's continuum of water at 25 °C, with SMD18's radii for Br and I and at least 2 Å for each metal. Elements past Kr have def2's scalar-relativistic core potentials, and there is no other relativity, no spin–orbit coupling and no counterpoise correction. The second continuum is C-PCM, with 1.2 times the van der Waals radii (1.32 Å for H, and at least 2.4 Å for metals) and no surface tensions. The values in a vacuum are on the same structures. There most ions with two or more negative charges don't bind their last electrons, which only the basis holds in.", "charges_and_bond_orders": "Charges, Wiberg's bond orders (both in intrinsic atomic orbitals) and frontier levels are ωB97M-V's in SMD. Atoms are numbered by their lines in that point's own structure, and angles are in degrees.", "free_energies": "A free energy adds to each method's energy the zero-point and thermal terms of a rigid rotor and harmonic oscillator, with Grimme's free-rotor entropy for soft modes, at 1 mol/L. Each state is the lowest arrangement that was found for it, with no symmetry number or entropy of conformers, so values are for one bond. Changes of conformer and of hydrogen bonds, the moves of protons away from an intermediate's centre or within the reactants' and products' complexes, and a metal's uptake of water are all taken to be fast.", "barriers_and_rates": "The barrier is the largest rise in free energy along the path, from the separate reactants, their complex, or any intermediate that is reached before that rise's top. B3LYP-D4, with estimated thermal terms, judges which minima off the path are so reached. But where such a minimum seemed deep enough to raise the barrier, and its way in lay within about 30 kJ/mol of that top, ωB97M-V at 25 °C settles it for all methods. Every method's barrier is along the path that is lowest by ωB97M-V, which needn't be its own lowest. Rates are Eyring's, with no tunnelling or recrossing. The continuum is that of pure water at 25 °C at every temperature, which is a rough stand-in for a hot or concentrated bath, and its own entropy is counted in the energy. Bringing molecules together costs a gas's entropy here, so a barrier from the separate reactants probably grows too fast with temperature, by roughly 15 kJ/mol in 100 K, and these rates give no reliable activation energy."}, "known_errors": "These calculations missed their check against measurements, in every method. On 31 measured rates of molecules in water, ωB97M-V's barriers are 13 kJ/mol (17%) off on average, which is over a hundredfold in rate. It orders 49 of 53 clearly different pairs of molecules' rates rightly, but its differences are about as far off as the measured ones are large. Against 19 etch rates of Si, Ge and their compounds, each taken as one site's barrier, it's 27 kJ/mol (30%) off, and orders only 16 of 21 clear pairs rightly, so it doesn't predict selectivities. Its 22 activation energies are 30 kJ/mol (51%) too low on average. No molecule tested an oxidation, fluoride's attack on Si, or any bond of Si or Ge but Si–O, and nothing tested HfO₂, ZrO₂, a low-k film or any III–V compound but AlN. For bonds of Ge, ωB97M-V rightly makes SiGe slower than Si in TMAH, but with a barrier 40 kJ/mol (46%) too high. That of Ge in H₂O₂ is 57 (83%) too high, which wrongly makes it slower than Si there, though it really etches far faster. In our own tests, three new searches in place of the one, with an earlier and less thorough way of following them up, moved 102 barriers by 4 kJ/mol (6%) on average, 13 of them by over 10, and by at most 26. Converging and vibrating the structures again in a triple-zeta basis on every atom moved 21 smaller cases' barriers by 1.2 kJ/mol (1.4%) on average, and by at most 4. The forces leave out the grid's response. Adding it, on a finer grid, moved 34 structures' free energies by 0.3 kJ/mol on average (0.4% of a typical barrier), and by at most 3.", "separate_reactants": {"about": "The zero of every level is the cluster alone at 1 mol/L, and the etchant together with its waters at 1 mol/L, each in the continuum. The etchant's waters are arranged as in a further search, for forms with fewer hydrogen bonds, whose softer vibrations lower the free energy. ", "cluster": {"centre": "Ge2", "centre's_charge": 0.94, "centre's_neighbours": [{"atoms": "Ge2–Ge11", "group": "GeH(Ge)(Ge), which leaves", "length_ang": 2.446, "bond_order": 0.92, "charge": -0.0}, {"atoms": "Ge2–O1", "group": "OH", "length_ang": 1.838, "bond_order": 0.74, "charge": -0.89, "hydrogen_bonds_accepted": 0, "angle_from_the_leaving_atom": 111}, {"atoms": "Ge2–O3", "group": "OH", "length_ang": 1.838, "bond_order": 0.74, "charge": -0.89, "hydrogen_bonds_accepted": 0, "angle_from_the_leaving_atom": 111}, {"atoms": "Ge2–Ge4", "group": "GeH(Ge)(Ge)", "length_ang": 2.438, "bond_order": 0.95, "charge": 0.03, "angle_from_the_leaving_atom": 116}], "highest_filled_eV": -8.68, "lowest_empty_eV": 0.854}, "etchant_with_its_waters": {"molecules": "HF₂⁻ + 3 H₂O", "highest_filled_eV": -11.33, "imaginary_modes_counted_as_real_per_cm": ["52i"]}}, "mechanism": "associative: the centre takes a new group, and the bond breaks afterwards", "lowest_path_found": [{"point": "the reactants' complex", "molecules": "Ge₁₀H₁₆O₂ + HF₂⁻ + 3 H₂O", "free_energy_at_25_C_kJ_per_mol": {"ωB97M-V": 27.0, "PBE0-D3(BJ)": 22.8, "r²SCAN-D4": 16.8, "LC-ωPBE-D3(BJ)": 31.0, "ωB97M-V in C-PCM": 21.4}, "energy_without_thermal_terms_by_ωB97M-V_kJ_per_mol": -54.9, "centre": "Ge2", "centre's_charge": 0.91, "centre's_neighbours": [{"atoms": "Ge2–Ge11", "group": "GeH(Ge)(Ge), which leaves", "length_ang": 2.437, "bond_order": 0.95, "charge": 0.03}, {"atoms": "Ge2–O1", "group": "OH", "length_ang": 1.842, "bond_order": 0.73, "charge": -0.85, "hydrogen_bonds_accepted": 1, "angle_from_the_leaving_atom": 106}, {"atoms": "Ge2–O3", "group": "OH", "length_ang": 1.835, "bond_order": 0.74, "charge": -0.85, "hydrogen_bonds_accepted": 1, "angle_from_the_leaving_atom": 108}, {"atoms": "Ge2–Ge4", "group": "GeH(Ge)(Ge)", "length_ang": 2.446, "bond_order": 0.92, "charge": 0.01, "angle_from_the_leaving_atom": 116}]}, {"point": "saddle 1", "what": "Between the two ends of its descents, Ge2–F13 forms and H18 moves from F14 to O1.", "unstable_mode_per_cm": "71i", "that_mode_mostly_changes": ["Ge2–F13"], "free_energy_at_25_C_kJ_per_mol": {"ωB97M-V": 53.6, "PBE0-D3(BJ)": 58.3, "r²SCAN-D4": 46.7, "LC-ωPBE-D3(BJ)": 60.0, "ωB97M-V in C-PCM": 61.5}, "energy_without_thermal_terms_by_ωB97M-V_kJ_per_mol": -29.9, "centre": "Ge2", "centre's_charge": 0.93, "centre's_neighbours": [{"atoms": "Ge2–Ge11", "group": "GeH(Ge)(Ge), which leaves", "length_ang": 2.448, "bond_order": 0.93, "charge": 0.03}, {"atoms": "Ge2–O1", "group": "OH", "length_ang": 1.906, "bond_order": 0.6, "charge": -0.79, "hydrogen_bonds_accepted": 1, "angle_from_the_leaving_atom": 104}, {"atoms": "Ge2–O3", "group": "OH", "length_ang": 1.829, "bond_order": 0.73, "charge": -0.83, "hydrogen_bonds_accepted": 1, "angle_from_the_leaving_atom": 117}, {"atoms": "Ge2–Ge4", "group": "GeH(Ge)(Ge)", "length_ang": 2.451, "bond_order": 0.92, "charge": 0.01, "angle_from_the_leaving_atom": 116}, {"atoms": "Ge2–F13", "group": "F", "length_ang": 2.657, "bond_order": 0.1, "charge": -0.7, "hydrogen_bonds_accepted": 3, "angle_from_the_leaving_atom": 90}], "other_changing_bonds": [{"atoms": "O1–H18", "length_ang": 1.386, "bond_order": 0.28}, {"atoms": "F14–H18", "length_ang": 1.028, "bond_order": 0.54}]}, {"point": "intermediate 1", "what": "an adduct", "molecules": "Ge₁₀H₁₇O₂F + F⁻ + 3 H₂O", "free_energy_at_25_C_kJ_per_mol": {"ωB97M-V": 43.5, "PBE0-D3(BJ)": 51.4, "r²SCAN-D4": 38.8, "LC-ωPBE-D3(BJ)": 54.1, "ωB97M-V in C-PCM": 28.7}, "energy_without_thermal_terms_by_ωB97M-V_kJ_per_mol": -44.7, "centre": "Ge2", "centre's_charge": 0.98, "centre's_neighbours": [{"atoms": "Ge2–Ge11", "group": "GeH(Ge)(Ge), which leaves", "length_ang": 2.447, "bond_order": 0.92, "charge": 0.02}, {"atoms": "Ge2–O1", "group": "OH", "length_ang": 1.843, "bond_order": 0.71, "charge": -0.84, "hydrogen_bonds_accepted": 1, "angle_from_the_leaving_atom": 122}, {"atoms": "Ge2–O3", "group": "OH₂", "length_ang": 2.229, "bond_order": 0.29, "charge": -0.74, "hydrogen_bonds_accepted": 0, "angle_from_the_leaving_atom": 89}, {"atoms": "Ge2–Ge4", "group": "GeH(Ge)(Ge)", "length_ang": 2.448, "bond_order": 0.92, "charge": 0.02, "angle_from_the_leaving_atom": 117}, {"atoms": "Ge2–F13", "group": "F", "length_ang": 1.917, "bond_order": 0.45, "charge": -0.67, "hydrogen_bonds_accepted": 0, "angle_from_the_leaving_atom": 96}]}, {"point": "saddle 2", "what": "Between the two ends of its descents, Ge2–Ge11 breaks and H34 moves from O3 to F13.", "unstable_mode_per_cm": "33i", "that_mode_mostly_changes": ["Ge2–Ge11"], "free_energy_at_25_C_kJ_per_mol": {"ωB97M-V": 111.3, "PBE0-D3(BJ)": 113.4, "r²SCAN-D4": 103.7, "LC-ωPBE-D3(BJ)": 142.5, "ωB97M-V in C-PCM": 89.9}, "energy_without_thermal_terms_by_ωB97M-V_kJ_per_mol": 37.1, "centre": "Ge2", "centre's_charge": 1.37, "centre's_neighbours": [{"atoms": "Ge2–Ge11", "group": "GeH(Ge)(Ge), which leaves", "length_ang": 3.674, "bond_order": 0.07, "charge": -0.4}, {"atoms": "Ge2–O1", "group": "OH", "length_ang": 1.797, "bond_order": 0.77, "charge": -0.87, "hydrogen_bonds_accepted": 0, "angle_from_the_leaving_atom": 68}, {"atoms": "Ge2–O3", "group": "OH", "length_ang": 1.815, "bond_order": 0.7, "charge": -0.8, "hydrogen_bonds_accepted": 1, "angle_from_the_leaving_atom": 86}, {"atoms": "Ge2–Ge4", "group": "GeH(Ge)(Ge)", "length_ang": 2.451, "bond_order": 0.9, "charge": 0.01, "angle_from_the_leaving_atom": 85}, {"atoms": "Ge2–F14", "group": "F", "length_ang": 1.81, "bond_order": 0.58, "charge": -0.61, "hydrogen_bonds_accepted": 0, "angle_from_the_leaving_atom": 163}], "other_changing_bonds": [{"atoms": "O3–H34", "length_ang": 1.374, "bond_order": 0.28}, {"atoms": "F13–H34", "length_ang": 1.026, "bond_order": 0.53}], "other_imaginary_modes_counted_as_real_per_cm": ["12i"]}, {"point": "intermediate 2", "what": "an intermediate with the bond broken and a new group on the centre", "molecules": "Ge₁₀H₁₆O₂F⁻ + HF + 3 H₂O", "free_energy_at_25_C_kJ_per_mol": {"ωB97M-V": 104.2, "PBE0-D3(BJ)": 104.3, "r²SCAN-D4": 91.9, "LC-ωPBE-D3(BJ)": 134.7, "ωB97M-V in C-PCM": 86.5}, "energy_without_thermal_terms_by_ωB97M-V_kJ_per_mol": 26.6, "centre": "Ge2", "centre's_charge": 1.38, "centre's_neighbours": [{"atoms": "Ge2–Ge11", "group": "GeH(Ge)(Ge), which leaves", "length_ang": 4.211, "bond_order": 0, "charge": -0.39}, {"atoms": "Ge2–O1", "group": "OH", "length_ang": 1.8, "bond_order": 0.76, "charge": -0.84, "hydrogen_bonds_accepted": 1, "angle_from_the_leaving_atom": 49}, {"atoms": "Ge2–O3", "group": "OH", "length_ang": 1.822, "bond_order": 0.7, "charge": -0.81, "hydrogen_bonds_accepted": 1, "angle_from_the_leaving_atom": 104}, {"atoms": "Ge2–Ge4", "group": "GeH(Ge)(Ge)", "length_ang": 2.448, "bond_order": 0.91, "charge": 0.02, "angle_from_the_leaving_atom": 82}, {"atoms": "Ge2–F14", "group": "F", "length_ang": 1.792, "bond_order": 0.61, "charge": -0.59, "hydrogen_bonds_accepted": 0, "angle_from_the_leaving_atom": 145}]}, {"point": "saddle 3", "what": "Between the two ends of its descents, H35 moves from O3 to Ge11 and H38 moves from F14 to O3.", "unstable_mode_per_cm": "1280i", "that_mode_mostly_changes": ["O3–H35", "Ge11–H35"], "free_energy_at_25_C_kJ_per_mol": {"ωB97M-V": 124.9, "PBE0-D3(BJ)": 119.6, "r²SCAN-D4": 100.0, "LC-ωPBE-D3(BJ)": 142.3, "ωB97M-V in C-PCM": 116.7}, "energy_without_thermal_terms_by_ωB97M-V_kJ_per_mol": 56.1, "centre": "Ge2", "centre's_charge": 1.38, "centre's_neighbours": [{"atoms": "Ge2–Ge11", "group": "GeH(Ge)(Ge), which leaves", "length_ang": 4.283, "bond_order": 0, "charge": -0.23}, {"atoms": "Ge2–O1", "group": "OH", "length_ang": 1.791, "bond_order": 0.78, "charge": -0.86, "hydrogen_bonds_accepted": 1, "angle_from_the_leaving_atom": 109}, {"atoms": "Ge2–O3", "group": "OH₂", "length_ang": 1.831, "bond_order": 0.68, "charge": -0.77, "hydrogen_bonds_accepted": 0, "angle_from_the_leaving_atom": 40}, {"atoms": "Ge2–Ge4", "group": "GeH(Ge)(Ge)", "length_ang": 2.445, "bond_order": 0.91, "charge": 0.03, "angle_from_the_leaving_atom": 82}, {"atoms": "Ge2–F13", "group": "F", "length_ang": 1.794, "bond_order": 0.61, "charge": -0.59, "hydrogen_bonds_accepted": 0, "angle_from_the_leaving_atom": 136}], "other_changing_bonds": [{"atoms": "O3–H35", "length_ang": 1.23, "bond_order": 0.4}, {"atoms": "O3–H38", "length_ang": 1.061, "bond_order": 0.6}, {"atoms": "Ge11–H35", "length_ang": 1.874, "bond_order": 0.51}, {"atoms": "F14–H38", "length_ang": 1.367, "bond_order": 0.23}]}, {"point": "the products' complex", "molecules": "Ge₁₀H₁₇O₂F + F⁻ + 3 H₂O", "free_energy_at_25_C_kJ_per_mol": {"ωB97M-V": 26.5, "PBE0-D3(BJ)": 42.9, "r²SCAN-D4": 23.7, "LC-ωPBE-D3(BJ)": 39.6, "ωB97M-V in C-PCM": 29.3}, "energy_without_thermal_terms_by_ωB97M-V_kJ_per_mol": -46.7, "centre": "Ge2", "centre's_charge": 1.36, "centre's_neighbours": [{"atoms": "Ge2–Ge11", "group": "GeH₂(Ge)(Ge), which leaves", "length_ang": 5.193, "bond_order": 0, "charge": 0.15}, {"atoms": "Ge2–O1", "group": "OH", "length_ang": 1.79, "bond_order": 0.81, "charge": -0.9, "hydrogen_bonds_accepted": 0}, {"atoms": "Ge2–O3", "group": "OH", "length_ang": 1.778, "bond_order": 0.82, "charge": -0.89, "hydrogen_bonds_accepted": 0}, {"atoms": "Ge2–Ge4", "group": "GeH(Ge)(Ge)", "length_ang": 2.433, "bond_order": 0.93, "charge": 0.03}, {"atoms": "Ge2–F13", "group": "F", "length_ang": 1.827, "bond_order": 0.54, "charge": -0.59, "hydrogen_bonds_accepted": 1}]}], "barrier": {"at_25_C_kJ_per_mol": {"ωB97M-V": 124.9, "PBE0-D3(BJ)": 119.6, "r²SCAN-D4": 103.7, "LC-ωPBE-D3(BJ)": 142.5, "ωB97M-V in C-PCM": 116.7}, "range_over_the_methods_kJ_per_mol": 38.8, "that_range_as_percent_of_ωB97M-V's_barrier": 31, "by_ωB97M-V_it_runs": "from the separate reactants to saddle 3", "its_parts_by_ωB97M-V_kJ_per_mol": {"energy_in_a_vacuum": -24.8, "the_continuum": 80.9, "zero_point_energy": -0.5, "thermal_enthalpy": -7.4, "minus_T_times_entropy": 76.7}, "the_same_rise_by_the_structures'_B3LYP-D4_kJ_per_mol": 128.8}, "rates": [{"celsius": 25, "barrier_by_ωB97M-V_kJ_per_mol": 124.9, "log10_of_the_rate_per_second_with_1_mol_per_L_of_etchant": {"ωB97M-V": -9.1, "PBE0-D3(BJ)": -8.2, "r²SCAN-D4": -5.4, "LC-ωPBE-D3(BJ)": -12.2, "ωB97M-V in C-PCM": -7.6}, "log10_of_the_dilute_rate_constant_from_the_separate_reactants_by_ωB97M-V_L_per_mol_s": -9.1}, {"celsius": 80, "barrier_by_ωB97M-V_kJ_per_mol": 138.6, "log10_of_the_rate_per_second_with_1_mol_per_L_of_etchant": {"ωB97M-V": -7.6, "PBE0-D3(BJ)": -6.9, "r²SCAN-D4": -4.4, "LC-ωPBE-D3(BJ)": -10.2, "ωB97M-V in C-PCM": -6.4}}], "another_path": {"mechanism": "direct: no adduct of the new group was found to lie on the path", "points": ["the reactants' complex", {"point": "saddle 4", "what": "Between the two ends of its descents, Ge2–F14 forms and Ge2–Ge11 breaks.", "unstable_mode_per_cm": "58i", "that_mode_mostly_changes": ["Ge2–Ge11"], "free_energy_at_25_C_kJ_per_mol": {"ωB97M-V": 118.4, "PBE0-D3(BJ)": 121.1, "r²SCAN-D4": 106.6, "LC-ωPBE-D3(BJ)": 149.0, "ωB97M-V in C-PCM": 101.1}, "energy_without_thermal_terms_by_ωB97M-V_kJ_per_mol": 44.0, "centre": "Ge2", "centre's_charge": 1.28, "centre's_neighbours": [{"atoms": "Ge2–Ge11", "group": "GeH(Ge)(Ge), which leaves", "length_ang": 3.229, "bond_order": 0.23, "charge": -0.35}, {"atoms": "Ge2–O1", "group": "OH", "length_ang": 1.82, "bond_order": 0.73, "charge": -0.82, "hydrogen_bonds_accepted": 1, "angle_from_the_leaving_atom": 79}, {"atoms": "Ge2–O3", "group": "OH", "length_ang": 1.83, "bond_order": 0.72, "charge": -0.89, "hydrogen_bonds_accepted": 0, "angle_from_the_leaving_atom": 164}, {"atoms": "Ge2–Ge4", "group": "GeH(Ge)(Ge)", "length_ang": 2.459, "bond_order": 0.9, "charge": 0.04, "angle_from_the_leaving_atom": 89}, {"atoms": "Ge2–F14", "group": "F", "length_ang": 1.846, "bond_order": 0.52, "charge": -0.56, "hydrogen_bonds_accepted": 2, "angle_from_the_leaving_atom": 77}]}, "intermediate 2", "saddle 3", "the products' complex"], "barrier_at_25_C_kJ_per_mol": {"ωB97M-V": 124.9, "PBE0-D3(BJ)": 121.1, "r²SCAN-D4": 106.6, "LC-ωPBE-D3(BJ)": 149.0, "ωB97M-V in C-PCM": 116.7}}, "net_reaction": {"about": "That bond's reaction with the neutral reagent, between separate molecules in the continuum with no explicit water, each at 1 mol/L but for water, which is pure. Against eight measured equilibria, ωB97M-V's net reactions are 28 kJ/mol (109%) too favourable for the four in which HF replaces a borate's OH, and 6 (47%) off on average for the rest. Against the NBS tables (Wagman et al., J. Phys. Chem. Ref. Data 11, Suppl. 2, 1982), ωB97M-V in SMD hydrates a lone HF 14 kJ/mol (43%) too weakly, and a water 4 kJ/mol (16%) too strongly, which by itself makes the side with HF too high.", "smiles": "F + [OH][Ge]1([OH])[GeH]2[GeH2][GeH]3[GeH2][GeH]([GeH2]2)[GeH2][GeH]1[GeH2]3 >> [OH][Ge]([OH])([F])[GeH]1[GeH2][GeH]2[GeH2][GeH2][GeH2][GeH]([GeH2]2)[GeH2]1", "free_energy_at_25_C_kJ_per_mol": {"ωB97M-V": -12.5, "PBE0-D3(BJ)": -0.1, "r²SCAN-D4": -14.6, "LC-ωPBE-D3(BJ)": -5.5, "ωB97M-V in C-PCM": -2.7}, "energy_without_thermal_terms_by_ωB97M-V_kJ_per_mol": -46.9}, "other_saddles_or_held_points": {"about": "These are the structures' own B3LYP-D4 energies, with no thermal terms, above the reactants' complex. None is on the paths above.", "list": [{"between": ["intermediate 2", "an adduct"], "is_a_saddle": true, "energy_kJ_per_mol": 106.5, "changing_bonds_ang": ["Ge–Ge 3.54"]}]}, "starts_in_the_search": 7951, "series": ["M(OH)₂–M′ in a ten-atom cage, as on a (100) face, in which what changes is the elements", "Ge(OH)₂–Ge on an edge of a ten-atom cage cut from germanium and capped with H, as on a (100) face with each etchant"], "structures_ang": {"the separate cluster": ["O 0.744 -0.581 3.675", "Ge 0.853 0.469 2.171", "O 1.845 1.927 2.690", "Ge 2.193 -0.751 0.541", "Ge 2.429 0.721 -1.391", "Ge 0.223 1.347 -2.233", "Ge -1.005 -0.670 -2.850", "Ge -1.283 -2.104 -0.893", "Ge 0.916 -2.745 -0.048", "Ge -2.550 -0.899 0.813", "Ge -1.373 1.151 1.421", "Ge -1.037 2.571 -0.536", "H 0.051 -0.264 4.275", "H 1.291 2.597 3.122", "H 3.566 -1.108 1.164", "H 3.226 -0.008 -2.500", "H 3.242 1.978 -0.998", "H 0.399 2.252 -3.482", "H -0.246 -1.434 -3.964", "H -2.391 -0.291 -3.429", "H -2.064 -3.385 -1.290", "H 0.780 -3.665 1.190", "H 1.682 -3.548 -1.129", "H -2.745 -1.781 2.070", "H -3.961 -0.553 0.277", "H -2.090 1.910 2.567", "H -0.287 3.861 -0.125", "H -2.409 3.004 -1.109"], "the reactants' complex": ["O -1.808 -0.206 1.458", "Ge -0.441 -0.572 0.280", "O -0.137 -2.371 0.468", "Ge -1.157 -0.012 -1.991", "Ge -1.709 2.366 -1.939", "Ge 0.227 3.640 -1.168", "Ge 2.100 3.242 -2.683", "Ge 2.674 0.869 -2.698", "Ge 0.747 -0.421 -3.462", "Ge 3.336 0.192 -0.448", "Ge 1.512 0.624 1.112", "Ge 0.876 2.980 1.092", "F -2.521 -3.636 0.228", "F -3.868 -1.827 0.662", "O 0.239 -2.933 3.149", "O -0.989 -0.561 4.015", "O -1.986 -4.627 2.734", "H -2.620 -0.706 1.216", "H -1.329 -0.390 3.097", "H -2.381 -0.879 -2.380", "H -2.116 2.843 -3.355", "H -2.925 2.604 -1.012", "H -0.130 5.151 -1.169", "H 1.731 3.706 -4.114", "H 3.326 4.080 -2.242", "H 3.862 0.627 -3.668", "H 0.384 -0.015 -4.912", "H 1.080 -1.933 -3.485", "H 3.709 -1.310 -0.414", "H 4.591 0.983 -0.007", "H 1.844 0.130 2.542", "H -0.286 3.214 2.087", "H 2.066 3.849 1.570", "H -3.252 -2.689 0.445", "H -0.965 -2.881 0.294", "H 0.203 -2.742 2.180", "H -0.142 -2.120 3.553", "H -0.319 0.125 4.159", "H -2.215 -4.319 1.830", "H -1.210 -4.072 2.976"], "saddle 1": ["O 2.098 0.263 -2.014", "Ge 0.361 0.495 -1.264", "O -0.059 1.712 -2.564", "Ge 0.907 1.230 1.009", "Ge -1.005 0.974 2.499", "Ge -1.868 -1.305 2.357", "Ge -0.116 -2.858 3.051", "Ge 1.796 -2.654 1.547", "Ge 2.644 -0.366 1.672", "Ge 1.086 -3.239 -0.717", "Ge -0.683 -1.712 -1.443", "Ge -2.564 -1.910 0.098", "F -2.019 1.598 -0.846", "F 3.551 2.158 -1.669", "O -3.588 0.679 -2.694", "O 1.326 3.990 -1.908", "O -1.136 4.018 -0.223", "H 2.949 1.337 -1.809", "H -0.968 1.978 -2.315", "H 1.473 2.669 1.010", "H -0.525 1.223 3.952", "H -2.106 2.017 2.208", "H -3.090 -1.442 3.306", "H -0.659 -4.309 3.036", "H 0.319 -2.557 4.507", "H 2.915 -3.635 1.990", "H 3.098 -0.077 3.125", "H 3.894 -0.204 0.772", "H 0.572 -4.699 -0.745", "H 2.285 -3.161 -1.696", "H -1.095 -1.972 -2.913", "H -3.019 -3.392 0.100", "H -3.780 -1.075 -0.363", "H 2.534 -0.534 -1.669", "H -3.801 -0.227 -2.426", "H -3.001 1.018 -1.961", "H 2.183 3.597 -1.663", "H 0.826 3.210 -2.251", "H -0.262 4.056 -0.655", "H -1.475 3.109 -0.431"], "intermediate 1": ["O 0.306 -2.617 -1.651", "Ge 0.333 -1.500 -0.185", "O -0.439 -0.005 -1.648", "Ge -1.697 -1.162 1.139", "Ge -2.400 1.162 0.900", "Ge -0.532 2.641 1.440", "Ge 0.102 2.231 3.764", "Ge 0.855 -0.079 4.014", "Ge -1.011 -1.554 3.451", "Ge 2.813 -0.419 2.589", "Ge 2.222 -0.008 0.254", "Ge 1.447 2.298 0.048", "F 0.993 -2.965 0.861", "F 0.877 0.568 -3.763", "O -2.693 -0.750 -2.997", "O -1.174 -0.104 -5.175", "O 2.123 -1.748 -3.592", "H 0.555 -3.502 -1.339", "H 0.138 0.228 -2.438", "H -2.806 -2.153 0.699", "H -2.958 1.441 -0.515", "H -3.552 1.455 1.897", "H -0.999 4.116 1.290", "H -1.102 2.501 4.702", "H 1.227 3.209 4.191", "H 1.263 -0.328 5.493", "H -0.628 -3.038 3.668", "H -2.188 -1.252 4.413", "H 3.923 0.568 3.034", "H 3.385 -1.845 2.773", "H 3.408 -0.311 -0.695", "H 1.173 2.679 -1.425", "H 2.560 3.253 0.554", "H -1.467 0.668 -5.681", "H -1.303 -0.286 -2.041", "H -3.402 -0.101 -2.874", "H -0.358 0.198 -4.675", "H -2.256 -0.499 -3.851", "H 1.724 -0.851 -3.721", "H 1.536 -2.141 -2.910"], "saddle 2": ["O 1.692 2.873 1.315", "Ge 1.536 2.231 -0.357", "O -0.015 2.957 -0.957", "Ge 2.277 0.004 -1.064", "Ge 3.637 -0.891 0.765", "Ge 2.396 -2.351 2.276", "Ge 1.250 -3.990 0.873", "Ge -0.557 -2.859 -0.319", "Ge 0.448 -1.354 -1.954", "Ge -1.902 -1.517 1.219", "Ge -0.554 0.401 2.047", "Ge 0.792 -1.035 3.579", "F -1.890 3.620 0.388", "F 2.702 3.396 -1.105", "O -3.330 1.440 -2.963", "O -0.788 2.281 -3.390", "O -3.696 1.647 -0.262", "H 1.129 2.312 1.887", "H -0.293 2.679 -1.884", "H 3.211 0.419 -2.235", "H 4.799 -1.650 0.074", "H 4.272 0.316 1.499", "H 3.462 -3.081 3.144", "H 2.234 -4.662 -0.120", "H 0.667 -5.130 1.747", "H -1.382 -3.898 -1.130", "H -0.603 -0.412 -2.581", "H 1.097 -2.137 -3.125", "H -2.503 -2.509 2.266", "H -3.153 -1.082 0.386", "H -1.618 0.834 3.164", "H 1.668 -0.218 4.582", "H 0.064 -2.073 4.495", "H -1.075 3.337 -0.168", "H -3.494 1.521 -1.988", "H -4.004 1.998 -3.381", "H -1.726 1.970 -3.277", "H -0.294 1.482 -3.634", "H -3.396 0.809 0.132", "H -3.059 2.322 0.055"], "intermediate 2": ["O 0.685 2.535 0.647", "Ge 1.320 2.010 -0.952", "O 0.086 2.524 -2.190", "Ge 2.326 -0.202 -1.255", "Ge 3.299 -0.887 0.888", "Ge 2.087 -2.647 2.077", "Ge 1.184 -4.218 0.441", "Ge -0.534 -3.067 -0.861", "Ge 0.686 -1.617 -2.394", "Ge -2.075 -1.821 0.580", "Ge -0.962 -0.048 1.927", "Ge 0.261 -1.658 3.375", "F -0.665 4.825 -2.263", "F 2.475 3.351 -1.235", "O -2.159 1.141 -2.040", "O -1.411 4.335 0.440", "O -3.291 2.354 0.127", "H 0.220 1.768 1.092", "H -0.745 1.954 -2.159", "H 3.461 0.172 -2.244", "H 4.740 -1.343 0.540", "H 3.438 0.391 1.750", "H 3.153 -3.370 2.950", "H 2.295 -4.773 -0.487", "H 0.577 -5.441 1.177", "H -1.274 -4.103 -1.757", "H -0.226 -0.701 -3.242", "H 1.519 -2.461 -3.392", "H -2.849 -2.932 1.362", "H -3.154 -1.257 -0.399", "H -2.209 0.139 2.914", "H 0.941 -0.986 4.610", "H -0.512 -2.868 3.993", "H -0.332 3.863 -2.244", "H -1.997 0.208 -1.832", "H -2.602 1.516 -1.234", "H -1.280 4.695 -0.457", "H -0.631 3.741 0.561", "H -3.200 1.787 0.909", "H -2.645 3.092 0.276"], "saddle 3": ["O -0.733 1.870 2.821", "Ge -1.079 0.182 2.331", "O 0.530 -0.686 2.225", "Ge -2.620 -0.255 0.483", "Ge -2.372 -2.590 -0.216", "Ge -1.206 -2.927 -2.338", "Ge -1.722 -1.100 -3.869", "Ge -0.837 0.983 -2.951", "Ge -2.313 1.580 -1.107", "Ge 1.491 0.742 -2.245", "Ge 1.822 -1.041 -0.572", "Ge 1.200 -3.006 -1.925", "F -1.675 -0.431 3.908", "F 2.445 0.139 3.465", "O 0.845 3.020 0.981", "O 3.206 1.791 1.575", "O 1.102 1.903 4.962", "H -0.186 2.335 2.125", "H 0.567 2.735 0.097", "H -3.968 -0.073 1.228", "H -1.663 -3.338 0.938", "H -3.818 -3.141 -0.285", "H -1.753 -4.262 -2.918", "H -3.250 -0.980 -4.099", "H -1.088 -1.396 -5.253", "H -0.983 2.111 -4.011", "H -3.732 1.902 -1.637", "H -1.834 2.818 -0.316", "H 1.937 2.140 -1.725", "H 2.305 0.536 -3.557", "H 3.401 -1.133 -0.591", "H 1.502 -4.350 -1.202", "H 1.903 -3.123 -3.309", "H 2.965 1.145 2.293", "H 0.998 -0.843 1.099", "H 1.717 2.571 1.137", "H 3.500 1.240 0.833", "H 1.340 -0.320 2.805", "H 0.369 1.999 4.317", "H 1.685 1.253 4.504"], "the products' complex": ["O -1.931 0.330 3.303", "Ge -1.436 0.578 1.601", "O 0.215 -0.033 1.350", "Ge -3.042 -0.168 -0.067", "Ge -2.482 -2.490 -0.575", "Ge -0.576 -2.732 -2.080", "Ge -0.823 -1.240 -3.994", "Ge -0.918 1.075 -3.234", "Ge -2.967 1.381 -1.950", "Ge 1.054 1.667 -1.913", "Ge 2.574 -0.215 -1.601", "Ge 1.587 -2.366 -1.000", "F -1.218 2.392 1.554", "F 1.982 0.711 3.119", "O 1.367 3.212 2.432", "O 3.923 -0.823 2.227", "O 0.197 0.559 4.998", "H -1.175 0.430 3.941", "H 0.470 3.055 2.084", "H -4.384 -0.078 0.697", "H -2.240 -3.237 0.758", "H -3.737 -3.115 -1.231", "H -0.609 -4.202 -2.582", "H -2.107 -1.588 -4.786", "H 0.372 -1.433 -4.960", "H -0.987 2.018 -4.465", "H -4.210 1.088 -2.824", "H -3.104 2.823 -1.410", "H 0.635 2.278 -0.563", "H 1.834 2.770 -2.675", "H 3.305 -0.426 -2.952", "H 1.483 -2.540 0.529", "H 2.555 -3.468 -1.504", "H 3.852 -0.756 1.263", "H 3.674 0.174 -0.579", "H 1.665 2.310 2.699", "H 3.198 -0.238 2.568", "H 0.879 0.254 2.035", "H 0.191 1.411 5.460", "H 0.932 0.631 4.329"], "saddle 4": ["O 1.140 1.636 2.056", "Ge 0.199 1.739 0.502", "O 0.432 3.553 0.436", "Ge -2.170 1.285 0.018", "Ge -3.168 -0.095 1.773", "Ge -3.027 -2.505 1.388", "Ge -3.547 -2.966 -0.953", "Ge -1.845 -1.936 -2.373", "Ge -2.270 0.462 -2.283", "Ge 0.413 -2.371 -1.538", "Ge 0.674 -1.445 0.748", "Ge -0.722 -3.157 1.874", "F 4.226 4.091 0.528", "F 1.360 1.374 -0.886", "O 3.786 0.112 -0.334", "O 3.810 2.007 1.624", "O 3.031 3.431 -1.917", "H 1.139 0.703 2.339", "H -0.111 3.953 -0.261", "H -2.759 2.722 0.087", "H -4.639 0.390 1.860", "H -2.494 0.298 3.111", "H -4.096 -3.166 2.303", "H -3.583 -4.500 -1.179", "H -4.957 -2.439 -1.329", "H -2.058 -2.390 -3.845", "H -1.267 1.286 -3.126", "H -3.688 0.816 -2.797", "H 1.375 -1.706 -2.571", "H 0.656 -3.902 -1.724", "H 2.115 -2.080 1.026", "H -0.580 -3.158 3.426", "H -0.564 -4.654 1.466", "H 4.042 3.186 1.017", "H 2.921 0.445 -0.644", "H 3.572 -0.740 0.081", "H 2.847 1.950 1.855", "H 3.925 1.291 0.945", "H 2.409 2.749 -1.605", "H 3.473 3.732 -1.099"]}, "run_times": ["search by a learned potential (OrbMol-v2) plus a model of solvation (40 atoms): 1,099 s on 32 vCPUs (AMD EPYC).", "convergence of saddles, with the descents to their ends, by B3LYP-D4 in C-PCM water, in PySCF, 7 runs (40 atoms): 5,494 to 14,637 s each on 32 vCPUs (AMD EPYC, Intel Xeon).", "relaxation of the lowest candidates by B3LYP-D4 in C-PCM water, in PySCF, 6 runs (28 to 40 atoms): 1,529 to 5,706 s each on 32 vCPUs (AMD EPYC, Intel Xeon).", "vibrations by B3LYP-D4 in C-PCM water, in PySCF, 36 runs (28 to 40 atoms): 1,895 to 4,031 s each on 32 vCPUs (AMD EPYC, Intel Xeon).", "def2-TZVPD single points in PySCF, in four functionals in SMD water, and in ωB97M-V also in C-PCM and a vacuum, 10 runs (40 atoms): 1,134 to 2,493 s each on 32 vCPUs (AMD EPYC, Intel Xeon).", "search by a learned potential (OrbMol-v2) plus a model of solvation, 3 runs (12 to 30 atoms): 333 to 766 s each on 16 vCPUs (AMD EPYC).", "relaxation of the lowest candidates by B3LYP-D4 in C-PCM water, in PySCF, 2 runs (2 to 12 atoms): 12 to 105 s each on 4 vCPUs (AMD EPYC).", "vibrations by B3LYP-D4 in C-PCM water, in PySCF, 2 runs (2 to 12 atoms): 7 to 189 s each on 4 vCPUs (AMD EPYC).", "search by a learned potential (OrbMol-v2) plus a model of solvation (2 atoms): 11 s on 4 vCPUs (AMD EPYC).", "def2-TZVPD single points in PySCF, in four functionals in SMD water, and in ωB97M-V also in C-PCM and a vacuum, 2 runs (28 to 30 atoms): 839 to 1,077 s each on 16 vCPUs (AMD EPYC).", "def2-TZVPD single points in PySCF, in four functionals in SMD water, and in ωB97M-V also in C-PCM and a vacuum, 2 runs (2 to 12 atoms): 11 to 116 s each on 4 vCPUs (AMD EPYC, Intel Xeon)."]}